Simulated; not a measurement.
{"formula": "Sc3Mg2Cu", "space_group": "P4/mmm", "property": "Bader charges", "method": {"name": "r²SCAN, with Bader's analysis of the density", "program": "our DFT code", "known_error": "In our tests on over 100 crystals, our DFT code's and VASP's mean charges of an element differed by 0.01 e in the median, and by about 0.3 e at most, in perchlorates, where our DFT code's match a calculation with all the electrons."}, "notes": ["Sites are numbered by element in the order of the structure's list, and are given only where an element's atoms differ by 0.05 e or more.", "A Bader charge is not an oxidation state: in a salt it's usually smaller, and in an alloy it also counts how the atoms share the space.", "Our own script averages the atoms' charges, and gives any maximum of the density on a bond between two like atoms of a non-metal or metalloid to those atoms.", "Electrons between the atoms, as in an electride, count as an atom's unless the density has a maximum there."], "structure": {"cell": {"a": 3.25, "c": 12.134}, "sites": [["Sc", "1a", 0, 0, 0], ["Sc", "2g", 0, 0, 0.3709], ["Mg", "2h", 0.5, 0.5, 0.1829], ["Cu", "1d", 0.5, 0.5, 0.5]], "relaxed_in": "r²SCAN", "starting_structure": "a calculated one from the Alexandria database"}, "values": {"mean_charges_e": {"Sc": 1.07, "Mg": -0.53, "Cu": -2.15}, "charges_of_unlike_sites_e": {"Sc1": 0.75, "Sc2": 1.23}, "mean_basin_volumes_Å3": {"Sc": 16.3, "Mg": 25.9, "Cu": 27.5}}, "ground_state": {"method": "r²SCAN", "program": "our DFT code", "energy_above_hull_meV_per_atom": 14, "magnetic_order": "none"}, "run_times": {"this_property": ["Our DFT code, r²SCAN single point with Bader charges (6 atoms, 676 k-points): 21 s on 4 vCPUs (AMD EPYC)."]}}